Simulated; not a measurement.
{"formula": "Zn4TeSe2S", "space_group": "I-42m", "property": "Seebeck coefficient against doping and temperature", "of": {"carriers": "holes"}, "method": {"name": "Boltzmann equation at a constant relaxation time, on r²SCAN's bands with spin–orbit coupling", "program": "The DFT code and BoltzTraP2 26.3.1"}, "notes": ["BoltzTraP2 interpolated the bands from 109 k-points that symmetry leaves distinct, and misses further points near the edges by about 1 meV.", "Each mass is that of one parabolic band with as many holes and the same conductivity or Seebeck coefficient.", "The values without an axis are for grains of all orientations side by side.", "While one sign of carrier conducts, the coefficient depends on how the relaxation time changes with energy, and not on its length. The second set of values has scattering in proportion to the density of states, which in doped crystals missed measurements by more, nearly always falling short, and sometimes had the wrong sign.", "Doping only moves the Fermi level in the static crystal's bands, which is crude at 10²¹ per cm³. Phonon drag and polarons are left out, and whether the crystal can be so doped or so heated isn't calculated.", "The remaining notes are on the crystal's structure and ground state.", "The gap in r²SCAN is typically 20 to 30% too narrow, by our tests.", "With spin–orbit coupling a gap in r²SCAN is usually too narrow, so it needn't be nearer the real one than the gap without."], "caution": "Some of these results are doubtful; see the notes after them.", "structure": {"cell": {"a": 5.711, "c": 11.396}, "sites": [["Zn", "8i", 0.2302, 0.2302, 0.3737], ["Te", "2a", 0, 0, 0], ["Se", "4d", 0, 0.5, 0.25], ["S", "2b", 0, 0, 0.5]], "relaxed_in": "r²SCAN", "starting_structure": "a calculated one from the Alexandria database"}, "values": {"net_doping_per_cm3": [1e+18, 1e+19, 1e+20, 1e+21], "seebeck_coefficient_microvolt_per_K": {"300 K": [464, 279, 136, 46], "600 K": [602, 406, 224, 91], "900 K": [675, 477, 286, 129]}, "seebeck_coefficient_with_scattering_by_density_of_states_microvolt_per_K": {"300 K": [345, 166, 67, 16], "600 K": [489, 296, 135, 37], "900 K": [569, 373, 191, 60]}, "seebeck_coefficient_by_axis_microvolt_per_K": {"a": {"300 K": [484, 295, 139, 46], "600 K": [608, 411, 226, 90], "900 K": [676, 478, 286, 126]}, "c": {"300 K": [439, 255, 128, 47], "600 K": [591, 396, 221, 93], "900 K": [673, 476, 287, 134]}}, "conductivity_over_relaxation_time_1e18_per_ohm_m_s": {"300 K": [0.041, 0.4, 3.5, 29], "600 K": [0.035, 0.34, 3.3, 28], "900 K": [0.031, 0.31, 3.1, 27]}, "conductivity_over_relaxation_time_by_axis_1e18_per_ohm_m_s": {"a": {"300 K": [0.035, 0.35, 3.4, 28], "600 K": [0.033, 0.33, 3.2, 27], "900 K": [0.03, 0.3, 3.0, 26]}, "c": {"300 K": [0.053, 0.49, 3.7, 31], "600 K": [0.038, 0.38, 3.5, 30], "900 K": [0.034, 0.34, 3.3, 29]}}, "undoped_seebeck_coefficient_microvolt_per_K": {"900 K": -698}, "undoped_seebeck_coefficient_with_scattering_by_density_of_states_microvolt_per_K": {"900 K": -988}, "undoped_seebeck_coefficient_by_axis_microvolt_per_K": {"a": {"900 K": -708}, "c": {"900 K": -679}}, "undoped_conductivity_over_relaxation_time_1e18_per_ohm_m_s": {"900 K": 7.2e-05}, "undoped_conductivity_over_relaxation_time_by_axis_1e18_per_ohm_m_s": {"a": {"900 K": 7.2e-05}, "c": {"900 K": 7.4e-05}}, "undoped_carriers_of_each_sign_per_cm3": {"900 K": 370000000000000.0}, "fermi_level_below_the_valence_band_top_eV": {"300 K": [-0.06, 0.0, 0.09, 0.29], "600 K": [-0.21, -0.09, 0.05, 0.27], "900 K": [-0.38, -0.2, -0.01, 0.25]}, "conductivity_mass_in_electron_masses": {"300 K": [0.68, 0.71, 0.81, 0.96], "600 K": [0.81, 0.82, 0.85, 0.99], "900 K": [0.9, 0.9, 0.92, 1.0]}, "seebeck_mass_in_electron_masses": {"300 K": [0.8, 0.86, 1.1, 1.6], "600 K": [1.2, 1.2, 1.3, 1.6], "900 K": [1.4, 1.4, 1.4, 1.7]}, "highest_power_factor_over_relaxation_time_1e10_W_per_m_K2_s": {"300 K": 7.0, "600 K": 23, "900 K": 45}, "doping_at_that_power_factor_per_cm3": {"300 K": 3e+20, "600 K": 9e+20, "900 K": 1e+21}, "seebeck_coefficient_at_that_power_factor_microvolt_per_K": {"300 K": 90, "600 K": 96, "900 K": 129}, "with_a_coefficient_of_at_least_100_microvolt_per_K": {"highest_power_factor_over_relaxation_time_1e10_W_per_m_K2_s": {"300 K": 6.9, "600 K": 23}, "doping_at_that_power_factor_per_cm3": {"300 K": 2e+20, "600 K": 8e+20}, "seebeck_coefficient_at_that_power_factor_microvolt_per_K": {"300 K": 102, "600 K": 101}}, "gap_of_these_bands_eV": 1.76}, "ground_state": {"method": "r²SCAN", "program": "dft", "energy_above_hull_meV_per_atom": 22, "magnetic_order": "none"}, "notes_on_the_results": {"notes": ["The bands have a gap of 1.76 eV, against a gap of 1.88 eV without spin–orbit coupling.", "Within 0.3 eV of their top, the valence bands have maxima at Γ (one valley) and at Γ (one valley, 0.07 eV lower).", "The undoped values hang on the gap, and the coefficient above all on the assumption that electrons and holes have the same relaxation time. At 900 K they hold only for a perfect crystal, since a real one's defects can outnumber so few carriers. At 900 K the coefficient can be tens of μV/K off, since the sums count no state over 18 kT from the Fermi level. At 300 and 600 K the gap is too wide for the sums to give them.", "The highest power factor is sought among the dopings of 10¹⁷ to 10²¹ per cm³ that give the coefficient the carriers' own sign, and leave the Fermi level within 0.5 eV of the gap. At 900 K it is still rising at one of those limits. At 300 and 600 K its coefficient is under 100 μV/K in size, so the carriers' own conduction of heat would leave a poor thermoelectric."], "on_the_method": {"known_error": "In our only tests with gaps over 1 eV in r²SCAN, on three oxides and TiCoSb, whose gaps reach 2.2 eV, it fell short of all 14 measured coefficients, typically by a third."}}, "run_times": {"this_property": ["r²SCAN+SOC single point with band energies, 4 runs (8 atoms, 75 k-points): from 13 s (bands at 19 k-points) to 20 s (bands at 60 k-points) on 16 vCPUs (AMD EPYC), summing to 66 s.", "BoltzTraP2, band interpolation and Boltzmann transport (8 atoms, 8 bands, 109 irreducible k-points): 6 s on 4 vCPUs (Intel Xeon).", "BoltzTraP2, band interpolation and search for valleys (8 atoms, 8 bands, 109 irreducible k-points): 6 s on 4 vCPUs (Intel Xeon).", "Together these used 18 vCPU-minutes."]}}